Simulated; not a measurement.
{"formula": "C8H8K2O8Zn", "space_group": "C2/c", "property": "lattice thermal conductivity", "of": {"temperature_K": 300}, "method": {"name": "the phonons' Boltzmann equation with three-phonon, four-phonon and isotope scattering, and wave-like tunnelling between branches, on forces from r²SCAN+rVV10", "program": "The DFT code, phono3py 4.13 and FourPhonon 1.3, with our own scripts for the force constants", "known_error": "In our tests near 300 K, some in PBEsol, crystals that were too anharmonic for this method or had imaginary modes came out at 0.3 to 4 times the measured value."}, "notes": ["An element's sites are numbered in the order in which the structure lists them.", "Wavevectors q are in the reciprocal axes of the conventional cell. After ≡ comes the shortest equivalent one.", "The remaining notes are on the crystal's structure and ground state.", "The gap in r²SCAN+rVV10 is typically 20 to 30% too narrow, by our tests."], "caution": "Some of these results are doubtful; see the notes after them.", "values": {"conductivity_W_per_m_K": null}, "structure": {"cell": {"a": 9.197, "b": 21.076, "c": 7.4, "beta": 124.32}, "sites": [["K", "4e", 0, 0.0338, 0.25], ["K", "4e", 0, 0.4511, 0.25], ["Zn", "4e", 0, 0.8621, 0.25], ["H", "8f", 0.1108, 0.3574, 1.0013], ["H", "8f", 0.121, 0.3018, 0.4721], ["H", "8f", 0.1588, 0.3119, 0.8434], ["H", "8f", 0.1659, 0.2075, 0.2969], ["C", "8f", 0.0963, 0.356, 0.8443], ["C", "8f", 0.1773, 0.1728, 0.5729], ["C", "8f", 0.199, 0.4116, 0.8396], ["C", "8f", 0.2482, 0.2151, 0.4745], ["O", "8f", 0.09, 0.1997, 0.6379], ["O", "8f", 0.1344, 0.446, 0.6754], ["O", "8f", 0.1451, 0.0783, 0.9888], ["O", "8f", 0.2048, 0.1145, 0.5849]], "relaxed_in": "r²SCAN+rVV10", "starting_structure": "a measured one from the Crystallography Open Database"}, "ground_state": {"method": "r²SCAN+rVV10", "program": "dft", "energy_above_hull_meV_per_atom": 89, "magnetic_order": "none"}, "notes_on_the_results": {"notes": ["The conductivity isn't settled, since the calculation gives its phonons a mean width of 31.3% of their frequencies, counting none as over 100%, which is too wide for the method, whose limit is 8%. That width may be the method's error, since the crystal has stiff bonds, with phonons up to 3088 cm⁻¹, and where such bonds swing, as in a molecular ion, this method can overstate four-phonon scattering. Without four-phonon scattering, whose calculated rates are unsure once they are so high, the mean width would be 4.6%. The fitted force constants give no imaginary phonon.", "The solution itself came to 1.33 W/(m K), as a mean over directions. That and the figures below may be far off, and count as no values. In our tests, crystals that were too anharmonic mostly came out at 0.4 to 0.9 times their measured conductivities, but CuI at 4 times. The force constants were fitted to the forces in 70 randomly displaced supercells, with Born charges found by perturbation theory with r²SCAN.", "By direction, the solution came to 1.13 W/(m K) along a, 1.03 along b and 1.60 along c, and its principal values are 1.03, 1.13 and 1.84. The lowest lies along b.", "The heat capacity is 1.80 MJ/(m³ K). In displacements as large as classical thermal motion's, the cubic forces are 13% of the harmonic ones. The strongest bonds set that figure, which says little of a loosely held atom. Over all the modes, most of which carry little heat, the phonons' widths are on average 31.3% of their frequencies, and would be 4.6% without four-phonon scattering. Four-phonon collisions make 64% of the scattering of those that carry the heat.", "Half of the heat is carried by phonons below 34 cm⁻¹, and nine tenths below 119, in a spectrum that reaches 3088 and whose widest gap runs from 1657 to 3003. Half is carried by free paths of over 2.1 nm, in modes that hold 0.75% of the heat capacity. Half is carried by phonons that are faster than 1.8 km/s, and half by those that live longer than 1.1 ps. These medians follow whichever modes still carry the heat, so more scattering can raise them.", "By frequency, in steps of 20 cm⁻¹ from zero, the shares of the heat are 13, 45, 18, 8, 3, 2, 2, 2, 1 and 1%, with 5% above 200. By branch, counted from the lowest at each wavevector, the first 6 carry 23, 31, 8, 6, 9 and 2%, and the other 156 together 22%.", "These are the 8 modes with the largest shares of the heat on this mesh of 90 wavevectors, each with its number of equivalent wavevectors, its frequency, speed and lifetime, and their joint share: branch 2 at q = (0, 0, 1/5), ×2, 27 cm⁻¹, 3.0 km/s, 3.4 ps, 8.9%; branch 3 at q = (0, 1/3, 0), ×2, 20 cm⁻¹, 3.6 km/s, 3.8 ps, 5.2%; branch 1 at q = (1/3, 1/3, 0), ×4, 22 cm⁻¹, 2.0 km/s, 2.4 ps, 4.7%; branch 2 at q = (0, 1/3, 1/5), ×4, 31 cm⁻¹, 2.7 km/s, 1.3 ps, 4.4%; branch 1 at q = (0, 0, 1/5), ×2, 15 cm⁻¹, 2.2 km/s, 2.6 ps, 3.5%; branch 5 at q = (0, 1/3, 1/5), ×4, 53 cm⁻¹, 3.1 km/s, 0.68 ps, 3.2%; branch 2 at q = (1/3, 1/3, −1/5), ×4, 28 cm⁻¹, 2.1 km/s, 1.3 ps, 2.9%; branch 1 at q = (1/3, 1/3, −1/5), ×4, 22 cm⁻¹, 1.7 km/s, 1.8 ps, 2.8%. The modes nearest Γ also stand for the longer waves that the mesh misses, so their shares, and those of the lowest frequencies, depend on the mesh. The four-phonon rates are sampled at random, so the lifetime and share of a mode that is scattered mostly that way can be far off.", "It would be 22% higher without four-phonon scattering, the same with one isotope of each element, and the same by relaxation times. Tunnelling between modes gives 91% of it, or 1.2 W/(m K), which is left out of the shares of the heat above. In grains of 100 nm, whose walls scatter every phonon, it is 1.33 W/(m K), or 100% as much. That includes 1.2 W/(m K) of tunnelling, which was calculated again with the walls' scattering added to the modes' widths. Of the heat in those grains, tunnelling aside, half is carried below 35 cm⁻¹ and nine tenths below 123, and the lowest three branches carry 60%. With tunnelling, the conductivity within such a grain is 1.13 W/(m K) along a, 1.02 along b and 1.59 along c. Tunnelling isn't calculated again for the mean values without four-phonon scattering and with one isotope of each element, but is held at 1.2 W/(m K).", "By the fitted force constants, the lowest optical mode at Γ is 33 cm⁻¹, with 35% of its kinetic energy on O (13% on O4), 27% on K (14% on K2 and 13% on K1), 20% on Zn and 16% on C; and the lowest mode of the waves that double the cell, at the zone-boundary point q = (1, 0, 0) ≡ (0, 1, 0), is 11 cm⁻¹, with 36% of its kinetic energy on O (11% on O4), 24% on K (12% on K1 and 12% on K2), 20% on Zn and 19% on C. Under 40 cm⁻¹ the fit can be off by tens of cm⁻¹, and can hide a weak instability. A mode can be low because its atoms are heavy, so these shares needn't show which atom is held most loosely.", "At 300 K its phonons are strongly damped. Heat then also shifts their frequencies, which is left out, and can change the value by a third or more. The widths and the four-phonon share may be too high, and the conductivity too low, since the crystal has stiff bonds, with phonons up to 3088 cm⁻¹, and where such bonds swing, as in a molecular ion, this method can overstate four-phonon scattering. Hydrogen's zero-point motion is large, and its effect on the force constants is left out. In our test, r²SCAN gave LiH 1.5 times its measured conductivity, and NaH 3 times a pressed pellet's.", "In its harmonic spectrum, by frozen waves, a mode at Γ or on the zone's boundary is too soft, beside the calculation's noise, to be sure of its frequency or that it's real."]}, "run_times": {"this_property": ["Drawing of randomly displaced supercells: 8 s on 4 vCPUs (Intel Xeon).", "r²SCAN+rVV10 single point, 74 runs: from 6 s (162 atoms, 2 k-points) to 68 s (270 atoms, 4 k-points) on 16 vCPUs, summing to 26 min.", "r²SCAN DFPT permittivity and Born charges with their ground state (54 atoms, 20 k-points, further k-points of its own for the field's response): 65 s on 16 vCPUs (Intel Xeon).", "phono3py and FourPhonon, phonon Boltzmann transport with three-phonon scattering and randomly sampled four-phonon processes, after a fit of force constants to given forces (54 atoms, 90 three-phonon q-points): 33 min on 16 vCPUs (Intel Xeon).", "Together these used 16 vCPU-hours."]}}